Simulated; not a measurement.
{"material": "amorphous SiO₂/largely crystalline HfO₂ with an oxide layer of 50% Ac and 50% P", "family": "dipole layers between amorphous silica and largely crystalline hafnia", "design": {"dopant": "P", "codopant": "Ac", "share": 50}, "added_cations_1e14_per_cm2": {"Ac": 3.63, "P": 3.63}, "method": "Learned potentials made this structure. NEP89 quenched the two films, and PET-MAD relaxed them, and then, with every mass set to 25 u, melted the middle of the stack at 5000 K, held it at 3200 K for 4.5 ps, cooled it to 1400 K in 9 ps and then to 100 K, and relaxed it. r²SCAN at 500 eV (PAW, Γ point, dipole correction) then relaxed it for up to 12 steps, towards 0.12 eV/Å. Atoms tagged 0 stayed where the potentials put them, and those tagged 2 moved as one body. The undoped stacks' and crystalline oxides' values were calculated beforehand in the DFT code, with the same PAW files. A threshold shift is the vacuum step of a blank, which is the same stack with a layer of HfO₂, less this stack's. In trials with P alone, no chain of bonds joined the silica to the hafnia in 3 of 16 cells. The shift of such a cell is that of two separate faces with the oxide between them, and not of a bonded gate stack.", "check_against_measurements": "This method missed its check: for six elements, differences between mean shifts were 0.32 V off, where 0.25 was allowed and predicting no change gives 0.44. That supports a large change's direction, and not its size. The other quantities are unchecked. No measured shift was compared for Ac. No measured shift was compared for P.", "limits": "There is no silicon channel, gate metal or fixed charge, and the layer was put at the interface by hand. The potentials have no explicit long-range electrostatics. PET-MAD's energies favour large dipoles more than r²SCAN's do, so it probably exaggerates differences between layers. The slab's free faces can set its gap. The melt's height is fixed by an assumed volume for each oxide, which the added thickness mostly repeats.", "note": "This is one small glass. Its step scatters from glass to glass by 0.6 to 1.2 V, depending on the layer, so only the mean of many is a prediction. A state's shares are as the DFT code divides it among the atoms, and another division would give other shares.", "zero_of_the_shifts": "The blank only adds HfO₂ to HfO₂, which should shift nothing, yet its vacuum step lies 0.26 ± 0.05 V from that of the stack with no layer, for an unknown cause. So the zero of these shifts is unsure by about that much, and those from the blank were mostly more negative than the measured ones.", "threshold_shift_of_all_cells_V": {"mean": -0.328, "standard_error": 0.091, "cells": 127, "mean_from_the_stack_with_no_layer": -0.067}, "r2SCAN": {"vacuum_step_hafnia_less_silica_eV": -1.442, "slab_gap_eV": 3.742, "highest_filled_state_shares": {"O": 0.96, "Si": 0.0, "Hf": 0.02, "Ac": 0.01, "P": 0.01}, "lowest_empty_state_shares": {"O": 0.46, "Si": 0.0, "Hf": 0.54, "Ac": 0.0, "P": 0.0}, "threshold_shift_V": -0.176, "largest_force_left_eV_per_angstrom": 0.091, "dopants": {"Ac": {"effective_coordination_number": 5.49, "oxygen_bond_angstrom": 2.53, "share_of_its_oxygens_on_Si": 0.19, "share_of_its_oxygens_on_Hf": 0.62}, "P": {"effective_coordination_number": 3.93, "oxygen_bond_angstrom": 1.543, "share_of_its_oxygens_on_Si": 0.06, "share_of_its_oxygens_on_Hf": 0.62}}, "Si_O_Si_bridges": 46, "oxygens_on_one_Si": 4, "O_O_bonds": 0}, "structure_from_the_learned_potentials": {"cell_angstrom": [10.5, 10.5, 30.0], "elements": "O O O O Si O Si O O O O O Si O O Si Si Si O Si Si O O O Si O Si O O Si O O O Si O O O O O Si Si O O Si O O O O O Si Si O O O O O O Si Si O Si O O O Si Si O O Si O O Si O O Hf Hf O O O O O O O O O Hf Hf O Hf O Hf Hf Hf Hf O O Hf O Hf O O O O O O O O Hf Hf O Hf Hf Hf O O O Hf O O O O O O Hf O Hf O O O O O O Hf Hf O O O Hf O O O O Hf Hf O O O O Ac O Ac P O O O O O O P O Ac O O P Ac P O O", "tags": "101100001101111010111001000011101101111100010001011101000000111001010010112112121122211212111222212212111212222211222221211211111212212111122212111111111111111111111111", "positions_angstrom": [[4.128, 7.636, 10.375], [8.443, 6.073, 7.73], [6.0, 5.374, 11.941], [5.073, 9.847, 11.649], [9.724, 2.888, 8.211], [2.887, 0.908, 7.916], [4.263, 3.494, 6.883], [10.034, 6.24, 5.72], [0.998, 9.347, 9.879], [1.024, 0.646, 11.924], [4.219, 4.968, 6.216], [10.03, 6.712, 10.121], [3.635, 1.755, 9.092], [5.32, 5.424, 9.484], [0.992, 6.049, 12.156], [7.697, 0.242, 5.741], [2.092, 1.908, 11.866], [8.454, 5.959, 6.096], [7.147, 1.008, 11.277], [2.159, 5.001, 11.821], [4.895, 5.938, 13.002], [3.634, 6.554, 8.078], [2.22, 6.694, 5.914], [8.556, 3.067, 12.136], [1.938, 1.7, 6.829], [7.77, 4.581, 5.506], [6.352, 8.117, 6.0], [4.83, 7.526, 5.856], [7.885, 5.507, 10.15], [5.922, 0.201, 10.551], [6.658, 3.288, 10.288], [3.028, 2.708, 6.127], [8.925, 8.871, 8.944], [9.146, 5.702, 9.164], [8.655, 2.882, 7.024], [8.998, 2.127, 9.534], [4.669, 7.587, 12.915], [3.429, 5.226, 12.847], [2.72, 1.828, 10.396], [7.969, 2.425, 10.816], [7.491, 9.409, 8.384], [9.236, 10.458, 5.297], [0.541, 7.594, 7.815], [1.14, 9.558, 11.484], [6.641, 9.567, 5.268], [3.904, 3.24, 8.476], [10.012, 4.357, 8.846], [6.642, 9.57, 9.71], [6.643, 8.289, 7.583], [3.926, 6.221, 9.59], [6.459, 4.876, 10.45], [2.607, 9.056, 12.025], [7.672, 0.173, 7.375], [0.002, 8.557, 12.065], [0.144, 10.117, 7.582], [0.609, 8.67, 5.413], [5.844, 3.1, 6.712], [0.024, 8.908, 8.663], [0.727, 7.261, 6.214], [7.322, 1.73, 5.189], [10.166, 6.948, 11.775], [1.611, 3.464, 12.002], [2.788, 5.342, 10.349], [1.306, 0.767, 5.657], [0.179, 10.134, 5.952], [4.104, 8.539, 11.698], [0.671, 2.4, 7.63], [8.92, 6.577, 12.674], [3.73, 6.478, 6.481], [7.495, 7.1, 5.454], [5.013, 1.062, 9.557], [7.357, 3.101, 6.095], [6.411, 3.75, 19.543], [8.816, 4.184, 18.894], [7.454, 7.06, 24.383], [0.126, 5.047, 19.364], [4.345, 5.622, 21.041], [8.602, 1.81, 24.811], [9.902, 9.892, 14.814], [8.928, 3.561, 22.998], [6.833, 1.649, 17.829], [3.411, 6.73, 15.683], [3.352, 5.306, 24.809], [0.954, 3.557, 22.805], [0.915, 8.809, 24.764], [4.375, 9.459, 19.307], [8.102, 3.789, 20.788], [8.603, 8.808, 24.811], [4.013, 4.894, 15.706], [6.203, 3.562, 22.799], [5.313, 2.092, 19.121], [8.409, 2.035, 16.734], [2.997, 3.716, 20.461], [7.454, 3.56, 24.385], [3.358, 8.813, 24.808], [6.162, 8.811, 24.752], [4.794, 8.812, 23.278], [3.676, 3.258, 18.714], [10.046, 8.81, 23.289], [3.357, 1.81, 24.807], [0.495, 5.406, 17.356], [3.673, 3.56, 22.99], [7.587, 6.394, 16.379], [2.656, 8.467, 19.621], [6.818, 6.76, 18.8], [3.678, 7.06, 22.998], [5.271, 8.658, 17.788], [4.793, 1.812, 23.278], [7.457, 0.059, 24.384], [0.913, 1.811, 24.766], [10.045, 1.811, 23.29], [2.207, 3.558, 24.388], [7.587, 10.494, 20.983], [8.378, 1.754, 21.033], [8.926, 7.063, 22.993], [6.157, 5.311, 24.755], [2.207, 7.06, 24.389], [6.204, 7.058, 22.797], [0.956, 7.063, 22.804], [3.823, 0.617, 18.41], [3.677, 0.063, 22.991], [9.85, 4.93, 21.181], [4.752, 8.354, 21.091], [2.212, 0.06, 24.39], [3.232, 1.64, 12.993], [6.196, 6.737, 20.694], [1.208, 3.263, 19.599], [1.941, 5.631, 20.212], [4.326, 2.213, 21.003], [0.909, 5.314, 24.756], [6.602, 8.925, 15.49], [8.6, 5.313, 24.808], [4.791, 5.31, 23.28], [7.363, 8.115, 17.145], [6.161, 1.813, 24.752], [7.826, 3.864, 16.249], [5.921, 0.217, 20.017], [7.07, 4.942, 17.754], [7.984, 1.52, 14.947], [8.93, 0.06, 22.999], [0.956, 0.059, 22.809], [6.205, 0.059, 22.798], [2.762, 7.166, 21.045], [10.041, 5.313, 23.284], [5.096, 0.521, 14.229], [4.41, 2.948, 14.789], [10.119, 8.856, 21.165], [5.197, 4.785, 17.189], [7.718, 10.152, 13.803], [7.723, 8.238, 20.978], [8.195, 4.699, 13.959], [3.984, 1.549, 14.396], [10.413, 3.072, 16.628], [5.53, 5.495, 14.389], [1.26, 9.546, 16.565], [2.09, 4.0, 16.047], [2.989, 0.954, 15.408], [9.576, 7.115, 19.405], [0.578, 4.419, 16.185], [9.931, 0.591, 17.065], [4.027, 8.906, 15.674], [8.619, 9.574, 19.316], [10.467, 4.915, 14.902], [10.269, 9.743, 16.294], [1.836, 1.67, 17.501], [9.111, 8.334, 20.147], [7.321, 5.428, 21.434], [9.301, 8.676, 16.868]]}, "structure_after_r2SCAN": {"cell_angstrom": [10.5, 10.5, 30.0], "elements": "O O O O Si O Si O O O O O Si O O Si Si Si O Si Si O O O Si O Si O O Si O O O Si O O O O O Si Si O O Si O O O O O Si Si O O O O O O Si Si O Si O O O Si Si O O Si O O Si O O Hf Hf O O O O O O O O O Hf Hf O Hf O Hf Hf Hf Hf O O Hf O Hf O O O O O O O O Hf Hf O Hf Hf Hf O O O Hf O O O O O O Hf O Hf O O O O O O Hf Hf O O O Hf O O O O Hf Hf O O O O Ac O Ac P O O O O O O P O Ac O O P Ac P O O", "tags": "101100001101111010111001000011101101111100010001011101000000111001010010112112121122211212111222212212111212222211222221211211111212212111122212111111111111111111111111", "positions_angstrom": [[4.172, 7.54, 10.404], [8.443, 6.073, 7.73], [5.959, 5.32, 11.892], [5.156, 9.73, 11.657], [9.724, 2.888, 8.211], [2.887, 0.908, 7.916], [4.263, 3.494, 6.883], [10.034, 6.24, 5.72], [1.021, 9.327, 9.862], [1.055, 0.59, 11.924], [4.219, 4.968, 6.216], [10.008, 6.702, 10.123], [3.617, 1.757, 9.1], [5.299, 5.345, 9.432], [0.942, 5.977, 12.146], [7.697, 0.242, 5.741], [2.115, 1.853, 11.856], [8.454, 5.959, 6.096], [7.16, 0.998, 11.273], [2.131, 4.942, 11.827], [4.884, 5.825, 13.006], [3.634, 6.554, 8.078], [2.22, 6.694, 5.914], [8.593, 3.13, 12.037], [1.938, 1.7, 6.829], [7.77, 4.581, 5.506], [6.352, 8.117, 6.0], [4.83, 7.526, 5.856], [7.851, 5.506, 10.126], [5.924, 0.188, 10.584], [6.666, 3.246, 10.223], [3.028, 2.708, 6.127], [8.925, 8.868, 8.943], [9.129, 5.69, 9.17], [8.655, 2.882, 7.024], [9.005, 2.094, 9.501], [4.694, 7.491, 12.953], [3.399, 5.171, 12.847], [2.635, 1.853, 10.343], [7.977, 2.402, 10.786], [7.491, 9.409, 8.384], [9.236, 10.458, 5.297], [0.541, 7.594, 7.815], [1.19, 9.517, 11.469], [6.641, 9.567, 5.268], [3.904, 3.24, 8.476], [10.012, 4.357, 8.846], [6.638, 9.591, 9.692], [6.643, 8.289, 7.583], [3.918, 6.156, 9.585], [6.443, 4.826, 10.413], [2.654, 8.996, 11.981], [7.672, 0.173, 7.375], [0.044, 8.527, 12.039], [0.144, 10.117, 7.582], [0.609, 8.67, 5.413], [5.844, 3.1, 6.712], [0.024, 8.908, 8.663], [0.727, 7.261, 6.214], [7.322, 1.73, 5.189], [10.154, 6.931, 11.775], [1.628, 3.399, 12.054], [2.765, 5.29, 10.348], [1.306, 0.767, 5.657], [0.179, 10.134, 5.952], [4.152, 8.453, 11.72], [0.671, 2.4, 7.63], [8.868, 6.692, 12.675], [3.73, 6.478, 6.481], [7.495, 7.1, 5.454], [4.955, 1.04, 9.639], [7.357, 3.101, 6.095], [6.512, 3.205, 19.425], [8.904, 3.718, 18.799], [7.536, 6.546, 24.281], [0.202, 4.597, 19.259], [4.434, 5.132, 20.927], [8.684, 1.296, 24.709], [9.954, 9.35, 14.753], [9.01, 3.048, 22.896], [6.856, 1.202, 17.574], [3.492, 6.429, 15.698], [3.434, 4.793, 24.706], [1.036, 3.044, 22.703], [0.997, 8.296, 24.662], [4.453, 9.041, 19.274], [8.187, 3.299, 20.672], [8.685, 8.294, 24.709], [4.057, 4.594, 15.679], [6.285, 3.048, 22.696], [5.399, 1.602, 18.901], [8.443, 1.579, 16.444], [3.115, 3.253, 20.283], [7.536, 3.046, 24.282], [3.44, 8.3, 24.705], [6.244, 8.298, 24.65], [4.876, 8.298, 23.176], [3.76, 2.777, 18.537], [10.128, 8.297, 23.187], [3.439, 1.297, 24.705], [0.468, 4.969, 17.262], [3.756, 3.046, 22.888], [7.678, 5.95, 16.274], [2.738, 8.027, 19.588], [6.973, 6.246, 18.723], [3.76, 6.547, 22.896], [5.397, 8.169, 17.862], [4.875, 1.298, 23.175], [7.539, -0.455, 24.282], [0.995, 1.298, 24.664], [10.127, 1.297, 23.188], [2.289, 3.045, 24.286], [7.673, 10.032, 20.889], [8.504, 1.267, 20.968], [9.008, 6.55, 22.891], [6.239, 4.797, 24.653], [2.289, 6.546, 24.286], [6.286, 6.545, 22.694], [1.038, 6.549, 22.702], [3.924, 0.088, 18.17], [3.759, -0.451, 22.889], [9.921, 4.445, 21.085], [4.864, 7.882, 21.026], [2.294, -0.454, 24.287], [3.343, 1.504, 12.861], [6.29, 6.26, 20.581], [1.294, 2.824, 19.475], [2.026, 5.182, 20.082], [4.354, 1.714, 20.84], [0.992, 4.801, 24.654], [6.643, 8.489, 15.475], [8.682, 4.799, 24.705], [4.873, 4.796, 23.178], [7.417, 7.656, 17.085], [6.243, 1.299, 24.649], [7.878, 3.434, 16.079], [6.03, -0.192, 19.908], [7.171, 4.46, 17.632], [8.042, 0.984, 14.712], [9.012, -0.454, 22.896], [1.038, -0.455, 22.706], [6.287, -0.454, 22.696], [2.851, 6.679, 20.944], [10.123, 4.8, 23.181], [5.056, 0.194, 14.192], [4.471, 2.648, 14.752], [10.241, 8.344, 21.087], [5.279, 4.411, 17.136], [7.776, 9.532, 13.646], [7.822, 7.774, 20.897], [8.208, 4.655, 13.946], [3.996, 1.277, 14.31], [10.459, 2.652, 16.419], [5.537, 5.267, 14.343], [1.3, 9.138, 16.533], [2.144, 3.667, 15.979], [2.897, 0.706, 15.228], [9.667, 6.655, 19.322], [0.62, 4.026, 16.055], [9.932, 0.159, 16.94], [4.025, 8.682, 15.73], [8.748, 9.136, 19.272], [10.546, 4.586, 14.787], [10.304, 9.286, 16.232], [1.812, 1.251, 17.395], [9.213, 7.871, 20.072], [7.361, 4.914, 21.327], [9.357, 8.227, 16.857]]}, "run_times": ["melt and quench of 2 cells with the learned potential PET-MAD, 64 runs (168 atoms): 2,144 to 7,727 s each on 4 vCPUs (AMD EPYC, Intel Xeon).", "r²SCAN relaxation, 127 runs (168 atoms): 392 to 2,006 s each on 16 vCPUs (AMD EPYC, Intel Xeon).", "HSE06 single point, 4 runs (168 atoms): 931 to 1,715 s each on 16 vCPUs (AMD EPYC, Intel Xeon)."]}